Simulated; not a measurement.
{"material": "amorphous Y₀.₉Ge₀.₁O₁.₅₅ on 4H-SiC", "family": "amorphous insulators on GaN and silicon carbide", "design": {"channel": "4H-SiC", "host": "Y", "guest": "Ge", "share": 0.1, "nitrogen": 0}, "what": "one periodic stack of amorphous Y₀.₉Ge₀.₁O₁.₅₅ and 4H-SiC(0001), with two interfaces", "formula": "Y34C120Ge4H24O71Si120", "method": "Quenched from the melt with the learned potential PET-MAD, and partly relaxed in r²SCAN with the channel's inner planes held. The barriers use this stack's line-up, HSE06 edges for the channel, and dielectric-dependent PBE0 edges for the vibrating glass. The channel is two mirrored halves, whose backs are capped with hydrogen and face each other across a gap.", "check_against_measurements": {"summary": "Barriers for holes were compared with 18 photoemission values from three groups, mostly of simple oxides on GaN. A change of insulator within one group's values was 0.63 eV off, against 1.03 eV for predicting no change, but among the metal oxides alone it was hardly better than predicting no change. Barriers for electrons failed the same check (1.6 eV off, no better than no change), and oxynitrides, the interface's own dipole and the other properties are unchecked.", "properties": {"barrier for holes": {"bar": "missed, with an error in a change of 0.63 eV, where 0.5 was allowed and predicting no change gives 1.03", "least_change_taken_as_resolved": "0.65 eV"}}, "failed": {"barrier for electrons": "an error in a change of 1.63 eV, against a bar of 0.50 and 1.60 for predicting no change"}}, "known_limit": "Against 12 measured cases on GaN and SiC, ten of this method's conduction edges were within about 0.8 eV, as often high as low. MgO's was about 3 eV too low, and that of an oxide of Al and Ti 1.5 eV too high. So a change in the barrier for electrons between insulators was no better than predicting none.", "caveats": ["By our own rule, a cell is partly crystallised if its cations' strongest Bragg peak is over half a perfect crystal's. Glassy ones have 0.15 to 0.4 of it, and some lie between.", "The hybrid's gaps of these glasses can miss those of real films by about 2 eV either way. Silica's is 9.9 eV against a measured 8.9 (Afanas'ev and Stesmans, 2000), and MgO's barriers on GaN are 2.3 eV for holes and 0.1 for electrons, against a measured 1.2 and 2.8 (Supardan and colleagues, 2019)."], "quench_ps": 13.8, "partly_crystallised": false, "strongest_bragg_peak_of_the_cations": 0.384, "barriers_ev": {"electrons": null, "holes": null}, "r2scan_gap_at_one_k_point_ev": 0.019, "largest_force_left_ev_angstrom": 0.447, "structure_from_learned_potential": {"lattice_angstrom": [[9.228, 5.328, 0.0], [-9.228, 5.328, 0.0], [0.0, 0.0, 47.569]], "sites_fractional": [["Si", 0.9989, 0.5037, 0.5763], ["Si", 0.1687, 0.8379, 0.5763], ["Si", 0.9956, 0.9983, 0.5768], ["Si", 0.1681, 0.3296, 0.5763], ["Si", 0.3244, 0.6602, 0.5764], ["Si", 0.3377, 0.1698, 0.5776], ["Si", 0.4961, 0.5007, 0.5765], ["Si", 0.6591, 0.8309, 0.5773], ["Si", 0.4962, 0.9957, 0.5769], ["Si", 0.6669, 0.3359, 0.5756], ["Si", 0.8308, 0.6668, 0.5781], ["Si", 0.8376, 0.1713, 0.577], ["C", 0.164, 0.6686, 0.5625], ["C", 0.3352, 0.0028, 0.563], ["C", 0.166, 0.1626, 0.5632], ["C", 0.3305, 0.4981, 0.5625], ["C", 0.4942, 0.8296, 0.5631], ["C", 0.5004, 0.3354, 0.5628], ["C", 0.666, 0.6678, 0.5637], ["C", 0.8294, 0.9998, 0.5638], ["C", 0.6662, 0.1659, 0.5639], ["C", 0.8323, 0.5026, 0.563], ["C", 0.9972, 0.8323, 0.5637], ["C", 0.0019, 0.3363, 0.5631], ["Si", 0.1662, 0.667, 0.5233], ["Si", 0.3338, 0.0007, 0.5235], ["Si", 0.1667, 0.1656, 0.5237], ["Si", 0.3328, 0.4996, 0.5233], ["Si", 0.4988, 0.8325, 0.5236], ["Si", 0.4997, 0.3335, 0.5234], ["Si", 0.6669, 0.667, 0.5238], ["Si", 0.8325, 1.0, 0.5238], ["Si", 0.6664, 0.1662, 0.5238], ["Si", 0.8332, 0.501, 0.5234], ["Si", 0.9992, 0.8329, 0.5238], ["Si", 0.0005, 0.334, 0.5236], ["C", 0.1667, 0.5, 0.51], ["C", 0.3333, 0.8333, 0.51], ["C", 0.1667, 1.0, 0.51], ["C", 0.3333, 0.3333, 0.51], ["C", 0.5, 0.6667, 0.51], ["C", 0.5, 0.1667, 0.51], ["C", 0.6667, 0.5, 0.51], ["C", 0.8333, 0.8333, 0.51], ["C", 0.6667, 1.0, 0.51], ["C", 0.8333, 0.3333, 0.51], ["C", 0.0, 0.6667, 0.51], ["C", 0.0, 0.1667, 0.51], ["Si", 0.1667, 0.5, 0.4702], ["Si", 0.3333, 0.8333, 0.4702], ["Si", 0.1667, 1.0, 0.4702], ["Si", 0.3333, 0.3333, 0.4702], ["Si", 0.5, 0.6667, 0.4702], ["Si", 0.5, 0.1667, 0.4702], ["Si", 0.6667, 0.5, 0.4702], ["Si", 0.8333, 0.8333, 0.4702], ["Si", 0.6667, 1.0, 0.4702], ["Si", 0.8333, 0.3333, 0.4702], ["Si", 0.0, 0.6667, 0.4702], ["Si", 0.0, 0.1667, 0.4702], ["C", 0.1667, 0.6667, 0.457], ["C", 0.3333, 0.0, 0.457], ["C", 0.1667, 0.1667, 0.457], ["C", 0.3333, 0.5, 0.457], ["C", 0.5, 0.8333, 0.457], ["C", 0.5, 0.3333, 0.457], ["C", 0.6667, 0.6667, 0.457], ["C", 0.8333, 0.0, 0.457], ["C", 0.6667, 0.1667, 0.457], ["C", 0.8333, 0.5, 0.457], ["C", 0.0, 0.8333, 0.457], ["C", 0.0, 0.3333, 0.457], ["Si", 0.1667, 0.6667, 0.4173], ["Si", 0.3333, 0.0, 0.4173], ["Si", 0.1667, 0.1667, 0.4173], ["Si", 0.3333, 0.5, 0.4173], ["Si", 0.5, 0.8333, 0.4173], ["Si", 0.5, 0.3333, 0.4173], ["Si", 0.6667, 0.6667, 0.4173], ["Si", 0.8333, 0.0, 0.4173], ["Si", 0.6667, 0.1667, 0.4173], ["Si", 0.8333, 0.5, 0.4173], ["Si", 0.0, 0.8333, 0.4173], ["Si", 0.0, 0.3333, 0.4173], ["C", 1.0, 0.5, 0.4042], ["C", 0.1667, 0.8333, 0.4042], ["C", 0.0, 0.0, 0.4042], ["C", 0.1667, 0.3333, 0.4042], ["C", 0.3333, 0.6667, 0.4042], ["C", 0.3333, 0.1667, 0.4042], ["C", 0.5, 0.5, 0.4042], ["C", 0.6667, 0.8333, 0.4042], ["C", 0.5, 1.0, 0.4042], ["C", 0.6667, 0.3333, 0.4042], ["C", 0.8333, 0.6667, 0.4042], ["C", 0.8333, 0.1667, 0.4042], ["Si", 1.0, 0.5, 0.3644], ["Si", 0.1667, 0.8333, 0.3644], ["Si", 0.0, 0.0, 0.3644], ["Si", 0.1667, 0.3333, 0.3644], ["Si", 0.3333, 0.6667, 0.3644], ["Si", 0.3333, 0.1667, 0.3644], ["Si", 0.5, 0.5, 0.3644], ["Si", 0.6667, 0.8333, 0.3644], ["Si", 0.5, 1.0, 0.3644], ["Si", 0.6667, 0.3333, 0.3644], ["Si", 0.8333, 0.6667, 0.3644], ["Si", 0.8333, 0.1667, 0.3644], ["C", 0.1667, 0.6667, 0.3511], ["C", 0.3333, 0.0, 0.3511], ["C", 0.1667, 0.1667, 0.3511], ["C", 0.3333, 0.5, 0.3511], ["C", 0.5, 0.8333, 0.3511], ["C", 0.5, 0.3333, 0.3511], ["C", 0.6667, 0.6667, 0.3511], ["C", 0.8333, 0.0, 0.3511], ["C", 0.6667, 0.1667, 0.3511], ["C", 0.8333, 0.5, 0.3511], ["C", 0.0, 0.8333, 0.3511], ["C", 0.0, 0.3333, 0.3511], ["H", 0.1667, 0.6667, 0.3286], ["H", 0.3333, 0.0, 0.3286], ["H", 0.1667, 0.1667, 0.3286], ["H", 0.3333, 0.5, 0.3286], ["H", 0.5, 0.8333, 0.3286], ["H", 0.5, 0.3333, 0.3286], ["H", 0.6667, 0.6667, 0.3286], ["H", 0.8333, 0.0, 0.3286], ["H", 0.6667, 0.1667, 0.3286], ["H", 0.8333, 0.5, 0.3286], ["H", 0.0, 0.8333, 0.3286], ["H", 0.0, 0.3333, 0.3286], ["Si", 0.0059, 0.5061, 0.9997], ["Si", 0.169, 0.8371, 0.9977], ["Si", 0.9986, 0.0048, 0.9994], ["Si", 0.1665, 0.3356, 0.9988], ["Si", 0.3351, 0.6674, 0.9997], ["Si", 0.3292, 0.1684, 0.9995], ["Si", 0.5022, 0.5039, 0.9996], ["Si", 0.6678, 0.8332, 0.9986], ["Si", 0.5021, 0.005, 0.9994], ["Si", 0.6707, 0.3374, 0.0009], ["Si", 0.8371, 0.6671, 0.9995], ["Si", 0.8338, 0.1705, 0.0004], ["C", 0.1708, 0.6723, 0.013], ["C", 0.3342, 0.003, 0.0128], ["C", 0.1653, 0.1692, 0.0135], ["C", 0.3345, 0.5013, 0.0134], ["C", 0.5023, 0.8364, 0.0124], ["C", 0.5001, 0.3351, 0.0127], ["C", 0.6695, 0.669, 0.0131], ["C", 0.8312, 0.0013, 0.013], ["C", 0.6671, 0.1688, 0.0139], ["C", 0.837, 0.5027, 0.0139], ["C", 0.0023, 0.8371, 0.0123], ["C", 0.0012, 0.3362, 0.0133], ["Si", 0.1674, 0.668, 0.0524], ["Si", 0.3332, 0.0002, 0.0523], ["Si", 0.1664, 0.1671, 0.0526], ["Si", 0.3333, 0.5, 0.0526], ["Si", 0.5005, 0.8339, 0.0523], ["Si", 0.4997, 0.3336, 0.0525], ["Si", 0.6672, 0.6673, 0.0525], ["Si", 0.8328, 0.9999, 0.0526], ["Si", 0.6666, 0.1668, 0.053], ["Si", 0.8342, 0.5006, 0.0529], ["Si", 0.0008, 0.8341, 0.0521], ["Si", 0.0004, 0.3339, 0.0526], ["C", 0.1667, 0.5, 0.066], ["C", 0.3333, 0.8333, 0.066], ["C", 0.1667, 1.0, 0.066], ["C", 0.3333, 0.3333, 0.066], ["C", 0.5, 0.6667, 0.066], ["C", 0.5, 0.1667, 0.066], ["C", 0.6667, 0.5, 0.066], ["C", 0.8333, 0.8333, 0.066], ["C", 0.6667, 1.0, 0.066], ["C", 0.8333, 0.3333, 0.066], ["C", 0.0, 0.6667, 0.066], ["C", 0.0, 0.1667, 0.066], ["Si", 0.1667, 0.5, 0.1059], ["Si", 0.3333, 0.8333, 0.1059], ["Si", 0.1667, 1.0, 0.1059], ["Si", 0.3333, 0.3333, 0.1059], ["Si", 0.5, 0.6667, 0.1059], ["Si", 0.5, 0.1667, 0.1059], ["Si", 0.6667, 0.5, 0.1059], ["Si", 0.8333, 0.8333, 0.1059], ["Si", 0.6667, 1.0, 0.1059], ["Si", 0.8333, 0.3333, 0.1059], ["Si", 0.0, 0.6667, 0.1059], ["Si", 0.0, 0.1667, 0.1059], ["C", 0.1667, 0.6667, 0.1191], ["C", 0.3333, 0.0, 0.1191], ["C", 0.1667, 0.1667, 0.1191], ["C", 0.3333, 0.5, 0.1191], ["C", 0.5, 0.8333, 0.1191], ["C", 0.5, 0.3333, 0.1191], ["C", 0.6667, 0.6667, 0.1191], ["C", 0.8333, 0.0, 0.1191], ["C", 0.6667, 0.1667, 0.1191], ["C", 0.8333, 0.5, 0.1191], ["C", 0.0, 0.8333, 0.1191], ["C", 0.0, 0.3333, 0.1191], ["Si", 0.1667, 0.6667, 0.1588], ["Si", 0.3333, 0.0, 0.1588], ["Si", 0.1667, 0.1667, 0.1588], ["Si", 0.3333, 0.5, 0.1588], ["Si", 0.5, 0.8333, 0.1588], ["Si", 0.5, 0.3333, 0.1588], ["Si", 0.6667, 0.6667, 0.1588], ["Si", 0.8333, 0.0, 0.1588], ["Si", 0.6667, 0.1667, 0.1588], ["Si", 0.8333, 0.5, 0.1588], ["Si", 0.0, 0.8333, 0.1588], ["Si", 0.0, 0.3333, 0.1588], ["C", 1.0, 0.5, 0.1719], ["C", 0.1667, 0.8333, 0.1719], ["C", 0.0, 0.0, 0.1719], ["C", 0.1667, 0.3333, 0.1719], ["C", 0.3333, 0.6667, 0.1719], ["C", 0.3333, 0.1667, 0.1719], ["C", 0.5, 0.5, 0.1719], ["C", 0.6667, 0.8333, 0.1719], ["C", 0.5, 1.0, 0.1719], ["C", 0.6667, 0.3333, 0.1719], ["C", 0.8333, 0.6667, 0.1719], ["C", 0.8333, 0.1667, 0.1719], ["Si", 1.0, 0.5, 0.2117], ["Si", 0.1667, 0.8333, 0.2117], ["Si", 0.0, 0.0, 0.2117], ["Si", 0.1667, 0.3333, 0.2117], ["Si", 0.3333, 0.6667, 0.2117], ["Si", 0.3333, 0.1667, 0.2117], ["Si", 0.5, 0.5, 0.2117], ["Si", 0.6667, 0.8333, 0.2117], ["Si", 0.5, 1.0, 0.2117], ["Si", 0.6667, 0.3333, 0.2117], ["Si", 0.8333, 0.6667, 0.2117], ["Si", 0.8333, 0.1667, 0.2117], ["C", 0.1667, 0.6667, 0.225], ["C", 0.3333, 0.0, 0.225], ["C", 0.1667, 0.1667, 0.225], ["C", 0.3333, 0.5, 0.225], ["C", 0.5, 0.8333, 0.225], ["C", 0.5, 0.3333, 0.225], ["C", 0.6667, 0.6667, 0.225], ["C", 0.8333, 0.0, 0.225], ["C", 0.6667, 0.1667, 0.225], ["C", 0.8333, 0.5, 0.225], ["C", 0.0, 0.8333, 0.225], ["C", 0.0, 0.3333, 0.225], ["H", 0.1667, 0.6667, 0.2475], ["H", 0.3333, 0.0, 0.2475], ["H", 0.1667, 0.1667, 0.2475], ["H", 0.3333, 0.5, 0.2475], ["H", 0.5, 0.8333, 0.2475], ["H", 0.5, 0.3333, 0.2475], ["H", 0.6667, 0.6667, 0.2475], ["H", 0.8333, 0.0, 0.2475], ["H", 0.6667, 0.1667, 0.2475], ["H", 0.8333, 0.5, 0.2475], ["H", 0.0, 0.8333, 0.2475], ["H", 0.0, 0.3333, 0.2475], ["O", 0.3044, 0.6457, 0.6101], ["Y", 0.1691, 0.7506, 0.8102], ["O", 0.8509, 0.1901, 0.6115], ["Y", 0.5962, 0.4454, 0.64], ["O", 0.0952, 0.142, 0.7392], ["Y", 0.4355, 0.7854, 0.6419], ["O", 0.2134, 0.2066, 0.9042], ["O", 0.0099, 0.8691, 0.6621], ["O", 0.6773, 0.3347, 0.9669], ["O", 0.667, 0.5538, 0.7965], ["O", 0.0117, 0.8698, 0.7557], ["O", 0.8465, 0.2337, 0.6737], ["Y", 0.5713, 0.6614, 0.7045], ["O", 0.2531, 0.3654, 0.8539], ["O", 0.3504, 0.1791, 0.6116], ["O", 0.5042, 0.0132, 0.9649], ["Y", 0.6848, 0.1542, 0.8777], ["Y", 0.8056, 0.8344, 0.6416], ["O", 0.7246, 0.2495, 0.8045], ["O", 0.1146, 0.2483, 0.6642], ["O", 0.3406, 0.6658, 0.9655], ["Y", 0.0833, 0.8974, 0.707], ["O", 0.7096, 0.6867, 0.7427], ["O", 0.9491, 0.5857, 0.7992], ["O", 0.2529, 0.6888, 0.7752], ["Y", 0.4286, 0.0737, 0.6926], ["O", 0.8602, 0.1291, 0.8517], ["O", 0.4351, 0.4391, 0.7198], ["Y", 0.8607, 0.3565, 0.939], ["O", 0.8836, 0.8792, 0.9165], ["O", 0.6415, 0.1014, 0.7146], ["O", 0.5787, 0.2589, 0.6657], ["O", 0.6738, 0.3409, 0.6101], ["Y", 0.17, 0.1103, 0.6399], ["Y", 0.235, 0.0716, 0.7657], ["O", 0.8371, 0.6571, 0.9657], ["O", 0.3178, 0.1657, 0.9653], ["O", 0.1704, 0.3425, 0.9651], ["Y", 0.044, 0.366, 0.6384], ["O", 0.2922, 0.981, 0.7304], ["Ge", 0.7465, 0.0627, 0.6912], ["Y", 0.7999, 0.0112, 0.9336], ["O", 0.2747, 0.6823, 0.8394], ["O", 0.6712, 0.8279, 0.9638], ["O", 0.5989, 0.9545, 0.9041], ["O", 0.9965, 0.5117, 0.6106], ["Y", 0.8492, 0.9347, 0.7518], ["O", 0.3277, 0.0025, 0.9163], ["Y", 0.4626, 0.777, 0.8684], ["Y", 0.3576, 0.8328, 0.9349], ["Y", 0.4935, 0.4437, 0.7637], ["O", 0.6794, 0.6387, 0.6671], ["O", 0.0444, 0.3925, 0.8063], ["Y", 0.2788, 0.4979, 0.8182], ["O", 0.2527, 0.1177, 0.6853], ["O", 0.8449, 0.1305, 0.7679], ["O", 0.9054, 0.2263, 0.9078], ["Ge", 0.8952, 0.4197, 0.822], ["O", 0.0612, 0.5433, 0.6684], ["O", 0.9919, 0.0155, 0.9656], ["O", 0.4926, 0.502, 0.6102], ["O", 0.1675, 0.3132, 0.61], ["Y", 0.6589, 0.1881, 0.7584], ["O", 0.6441, 0.9591, 0.6622], ["O", 0.3053, 0.8556, 0.6734], ["O", 0.4552, 0.7616, 0.7313], ["O", 0.5381, 0.9569, 0.7809], ["Y", 0.6649, 0.1638, 0.6355], ["O", 0.9824, 0.9901, 0.6113], ["Y", 0.2159, 0.2946, 0.7034], ["O", 0.3853, 0.6341, 0.678], ["O", 0.0136, 0.5138, 0.966], ["Y", 0.0422, 0.6996, 0.6399], ["Y", 0.4823, 0.1259, 0.8187], ["O", 0.34, 0.6609, 0.9064], ["Y", 0.7496, 0.0521, 0.8131], ["O", 0.5164, 0.5016, 0.9094], ["Ge", 0.6365, 0.69, 0.8081], ["Y", 0.4963, 0.1904, 0.9386], ["Y", 0.3317, 0.4905, 0.9364], ["Y", 0.9087, 0.428, 0.7033], ["O", 0.1763, 0.8491, 0.6102], ["O", 0.4814, 0.6545, 0.7852], ["O", 0.7727, 0.8648, 0.7991], ["Y", 0.0521, 0.2218, 0.8766], ["O", 0.6452, 0.8246, 0.6116], ["O", 0.8283, 0.174, 0.9661], ["O", 0.8295, 0.666, 0.6137], ["O", 0.0987, 0.424, 0.722], ["O", 0.0167, 0.6663, 0.7165], ["Ge", 0.4369, 0.7805, 0.7672], ["Y", 0.244, 0.6748, 0.7043], ["O", 0.1773, 0.8459, 0.9635], ["O", 0.8092, 0.9526, 0.7056], ["Y", 0.7027, 0.6678, 0.9357], ["O", 0.5151, 0.2302, 0.8573], ["O", 0.784, 0.4049, 0.7417], ["Y", 0.8726, 0.627, 0.7585], ["O", 0.4973, 0.9873, 0.6115], ["O", 0.4759, 0.2264, 0.7726], ["O", 0.6788, 0.2973, 0.91], ["O", 0.5078, 0.5146, 0.9654], ["Y", 0.1303, 0.9997, 0.9334], ["O", 0.5439, 0.6601, 0.8401], ["Y", 0.414, 0.3372, 0.8777], ["O", 0.2538, 0.9803, 0.8062], ["O", 0.2743, 0.3503, 0.7817], ["O", 0.5564, 0.989, 0.8423], ["Y", 0.0665, 0.3157, 0.7636]]}, "structure_after_r2scan": {"lattice_angstrom": [[9.228, 5.328, 0.0], [-9.228, 5.328, 0.0], [0.0, 0.0, 47.569]], "sites_fractional": [["Si", 0.999, 0.4978, 0.5767], ["Si", 0.1679, 0.8407, 0.5769], ["Si", 0.9967, 0.9984, 0.5773], ["Si", 0.1698, 0.3348, 0.5758], ["Si", 0.3236, 0.6652, 0.5766], ["Si", 0.3372, 0.1726, 0.5778], ["Si", 0.499, 0.5073, 0.5766], ["Si", 0.6663, 0.8336, 0.5771], ["Si", 0.4969, 0.9949, 0.5769], ["Si", 0.6659, 0.3348, 0.5765], ["Si", 0.8364, 0.6642, 0.5763], ["Si", 0.8365, 0.1693, 0.5764], ["C", 0.1614, 0.6689, 0.563], ["C", 0.3351, 0.0038, 0.5635], ["C", 0.1659, 0.1638, 0.5636], ["C", 0.332, 0.5029, 0.5625], ["C", 0.4968, 0.8291, 0.5634], ["C", 0.5001, 0.3378, 0.5635], ["C", 0.6694, 0.6687, 0.5633], ["C", 0.8316, 0.0001, 0.5635], ["C", 0.6651, 0.1654, 0.5639], ["C", 0.8323, 0.4971, 0.5628], ["C", 0.9989, 0.8338, 0.5629], ["C", 0.0009, 0.3334, 0.5625], ["Si", 0.1658, 0.6674, 0.5235], ["Si", 0.334, 0.0012, 0.5238], ["Si", 0.1668, 0.166, 0.5238], ["Si", 0.3336, 0.5012, 0.5233], ["Si", 0.4997, 0.8325, 0.5237], ["Si", 0.5001, 0.3344, 0.5237], ["Si", 0.6677, 0.6675, 0.5236], ["Si", 0.8334, 0.0002, 0.5237], ["Si", 0.6666, 0.1667, 0.5238], ["Si", 0.8335, 0.4997, 0.5234], ["Si", 0.0002, 0.8338, 0.5235], ["Si", 0.0005, 0.3338, 0.5233], ["C", 0.1667, 0.5, 0.51], ["C", 0.3333, 0.8333, 0.51], ["C", 0.1667, 1.0, 0.51], ["C", 0.3333, 0.3333, 0.51], ["C", 0.5, 0.6667, 0.51], ["C", 0.5, 0.1667, 0.51], ["C", 0.6667, 0.5, 0.51], ["C", 0.8333, 0.8333, 0.51], ["C", 0.6667, 1.0, 0.51], ["C", 0.8333, 0.3333, 0.51], ["C", 0.0, 0.6667, 0.51], ["C", 0.0, 0.1667, 0.51], ["Si", 0.1667, 0.5, 0.4702], ["Si", 0.3333, 0.8333, 0.4702], ["Si", 0.1667, 1.0, 0.4702], ["Si", 0.3333, 0.3333, 0.4702], ["Si", 0.5, 0.6667, 0.4702], ["Si", 0.5, 0.1667, 0.4702], ["Si", 0.6667, 0.5, 0.4702], ["Si", 0.8333, 0.8333, 0.4702], ["Si", 0.6667, 1.0, 0.4702], ["Si", 0.8333, 0.3333, 0.4702], ["Si", 0.0, 0.6667, 0.4702], ["Si", 0.0, 0.1667, 0.4702], ["C", 0.1667, 0.6667, 0.457], ["C", 0.3333, 0.0, 0.457], ["C", 0.1667, 0.1667, 0.457], ["C", 0.3333, 0.5, 0.457], ["C", 0.5, 0.8333, 0.457], ["C", 0.5, 0.3333, 0.457], ["C", 0.6667, 0.6667, 0.457], ["C", 0.8333, 0.0, 0.457], ["C", 0.6667, 0.1667, 0.457], ["C", 0.8333, 0.5, 0.457], ["C", 0.0, 0.8333, 0.457], ["C", 0.0, 0.3333, 0.457], ["Si", 0.1667, 0.6667, 0.4173], ["Si", 0.3333, 0.0, 0.4173], ["Si", 0.1667, 0.1667, 0.4173], ["Si", 0.3333, 0.5, 0.4173], ["Si", 0.5, 0.8333, 0.4173], ["Si", 0.5, 0.3333, 0.4173], ["Si", 0.6667, 0.6667, 0.4173], ["Si", 0.8333, 0.0, 0.4173], ["Si", 0.6667, 0.1667, 0.4173], ["Si", 0.8333, 0.5, 0.4173], ["Si", 0.0, 0.8333, 0.4173], ["Si", 0.0, 0.3333, 0.4173], ["C", 1.0, 0.5, 0.4042], ["C", 0.1667, 0.8333, 0.4042], ["C", 0.0, 0.0, 0.4042], ["C", 0.1667, 0.3333, 0.4042], ["C", 0.3333, 0.6667, 0.4042], ["C", 0.3333, 0.1667, 0.4042], ["C", 0.5, 0.5, 0.4042], ["C", 0.6667, 0.8333, 0.4042], ["C", 0.5, 1.0, 0.4042], ["C", 0.6667, 0.3333, 0.4042], ["C", 0.8333, 0.6667, 0.4042], ["C", 0.8333, 0.1667, 0.4042], ["Si", 1.0, 0.5, 0.3644], ["Si", 0.1667, 0.8333, 0.3644], ["Si", 0.0, 0.0, 0.3644], ["Si", 0.1667, 0.3333, 0.3644], ["Si", 0.3333, 0.6667, 0.3644], ["Si", 0.3333, 0.1667, 0.3644], ["Si", 0.5, 0.5, 0.3644], ["Si", 0.6667, 0.8333, 0.3644], ["Si", 0.5, 1.0, 0.3644], ["Si", 0.6667, 0.3333, 0.3644], ["Si", 0.8333, 0.6667, 0.3644], ["Si", 0.8333, 0.1667, 0.3644], ["C", 0.1667, 0.6667, 0.3511], ["C", 0.3333, 0.0, 0.3511], ["C", 0.1667, 0.1667, 0.3511], ["C", 0.3333, 0.5, 0.3511], ["C", 0.5, 0.8333, 0.3511], ["C", 0.5, 0.3333, 0.3511], ["C", 0.6667, 0.6667, 0.3511], ["C", 0.8333, 0.0, 0.3511], ["C", 0.6667, 0.1667, 0.3511], ["C", 0.8333, 0.5, 0.3511], ["C", 0.0, 0.8333, 0.3511], ["C", 0.0, 0.3333, 0.3511], ["H", 0.1667, 0.6667, 0.3286], ["H", 0.3333, 0.0, 0.3286], ["H", 0.1667, 0.1667, 0.3286], ["H", 0.3333, 0.5, 0.3286], ["H", 0.5, 0.8333, 0.3286], ["H", 0.5, 0.3333, 0.3286], ["H", 0.6667, 0.6667, 0.3286], ["H", 0.8333, 0.0, 0.3286], ["H", 0.6667, 0.1667, 0.3286], ["H", 0.8333, 0.5, 0.3286], ["H", 0.0, 0.8333, 0.3286], ["H", 0.0, 0.3333, 0.3286], ["Si", 0.0046, 0.5042, 0.999], ["Si", 0.1693, 0.8354, 0.9974], ["Si", 0.9985, 0.0033, 0.999], ["Si", 0.1656, 0.3343, 0.9986], ["Si", 0.3349, 0.666, 0.9991], ["Si", 0.3286, 0.167, 0.9992], ["Si", 0.5017, 0.5021, 0.9994], ["Si", 0.6673, 0.8309, 0.9983], ["Si", 0.5019, 0.0028, 0.9993], ["Si", 0.6709, 0.3362, 0.0004], ["Si", 0.8368, 0.6659, 0.9992], ["Si", 0.8329, 0.168, 1.0], ["C", 0.169, 0.669, 0.0126], ["C", 0.3331, 0.0006, 0.0126], ["C", 0.1639, 0.1668, 0.0133], ["C", 0.3329, 0.4991, 0.0131], ["C", 0.501, 0.8336, 0.0122], ["C", 0.4991, 0.3328, 0.0125], ["C", 0.6681, 0.6663, 0.013], ["C", 0.8303, 0.9987, 0.0128], ["C", 0.6661, 0.1666, 0.0136], ["C", 0.8357, 0.5004, 0.0138], ["C", 0.0015, 0.8348, 0.0121], ["C", 0.9991, 0.3334, 0.0132], ["Si", 0.1676, 0.6678, 0.0522], ["Si", 0.3335, 0.0003, 0.0522], ["Si", 0.1666, 0.1673, 0.0526], ["Si", 0.3335, 0.5001, 0.0525], ["Si", 0.5008, 0.8338, 0.0522], ["Si", 0.5, 0.3335, 0.0524], ["Si", 0.6675, 0.6673, 0.0525], ["Si", 0.833, 0.9999, 0.0524], ["Si", 0.6669, 0.1669, 0.0528], ["Si", 0.8345, 0.5006, 0.0528], ["Si", 0.0011, 0.8342, 0.052], ["Si", 0.0004, 0.334, 0.0525], ["C", 0.1667, 0.5, 0.066], ["C", 0.3333, 0.8333, 0.066], ["C", 0.1667, 1.0, 0.066], ["C", 0.3333, 0.3333, 0.066], ["C", 0.5, 0.6667, 0.066], ["C", 0.5, 0.1667, 0.066], ["C", 0.6667, 0.5, 0.066], ["C", 0.8333, 0.8333, 0.066], ["C", 0.6667, 1.0, 0.066], ["C", 0.8333, 0.3333, 0.066], ["C", 0.0, 0.6667, 0.066], ["C", 0.0, 0.1667, 0.066], ["Si", 0.1667, 0.5, 0.1059], ["Si", 0.3333, 0.8333, 0.1059], ["Si", 0.1667, 1.0, 0.1059], ["Si", 0.3333, 0.3333, 0.1059], ["Si", 0.5, 0.6667, 0.1059], ["Si", 0.5, 0.1667, 0.1059], ["Si", 0.6667, 0.5, 0.1059], ["Si", 0.8333, 0.8333, 0.1059], ["Si", 0.6667, 1.0, 0.1059], ["Si", 0.8333, 0.3333, 0.1059], ["Si", 0.0, 0.6667, 0.1059], ["Si", 0.0, 0.1667, 0.1059], ["C", 0.1667, 0.6667, 0.1191], ["C", 0.3333, 0.0, 0.1191], ["C", 0.1667, 0.1667, 0.1191], ["C", 0.3333, 0.5, 0.1191], ["C", 0.5, 0.8333, 0.1191], ["C", 0.5, 0.3333, 0.1191], ["C", 0.6667, 0.6667, 0.1191], ["C", 0.8333, 0.0, 0.1191], ["C", 0.6667, 0.1667, 0.1191], ["C", 0.8333, 0.5, 0.1191], ["C", 0.0, 0.8333, 0.1191], ["C", 0.0, 0.3333, 0.1191], ["Si", 0.1667, 0.6667, 0.1588], ["Si", 0.3333, 0.0, 0.1588], ["Si", 0.1667, 0.1667, 0.1588], ["Si", 0.3333, 0.5, 0.1588], ["Si", 0.5, 0.8333, 0.1588], ["Si", 0.5, 0.3333, 0.1588], ["Si", 0.6667, 0.6667, 0.1588], ["Si", 0.8333, 0.0, 0.1588], ["Si", 0.6667, 0.1667, 0.1588], ["Si", 0.8333, 0.5, 0.1588], ["Si", 0.0, 0.8333, 0.1588], ["Si", 0.0, 0.3333, 0.1588], ["C", 1.0, 0.5, 0.1719], ["C", 0.1667, 0.8333, 0.1719], ["C", 0.0, 0.0, 0.1719], ["C", 0.1667, 0.3333, 0.1719], ["C", 0.3333, 0.6667, 0.1719], ["C", 0.3333, 0.1667, 0.1719], ["C", 0.5, 0.5, 0.1719], ["C", 0.6667, 0.8333, 0.1719], ["C", 0.5, 1.0, 0.1719], ["C", 0.6667, 0.3333, 0.1719], ["C", 0.8333, 0.6667, 0.1719], ["C", 0.8333, 0.1667, 0.1719], ["Si", 1.0, 0.5, 0.2117], ["Si", 0.1667, 0.8333, 0.2117], ["Si", 0.0, 0.0, 0.2117], ["Si", 0.1667, 0.3333, 0.2117], ["Si", 0.3333, 0.6667, 0.2117], ["Si", 0.3333, 0.1667, 0.2117], ["Si", 0.5, 0.5, 0.2117], ["Si", 0.6667, 0.8333, 0.2117], ["Si", 0.5, 1.0, 0.2117], ["Si", 0.6667, 0.3333, 0.2117], ["Si", 0.8333, 0.6667, 0.2117], ["Si", 0.8333, 0.1667, 0.2117], ["C", 0.1667, 0.6667, 0.225], ["C", 0.3333, 0.0, 0.225], ["C", 0.1667, 0.1667, 0.225], ["C", 0.3333, 0.5, 0.225], ["C", 0.5, 0.8333, 0.225], ["C", 0.5, 0.3333, 0.225], ["C", 0.6667, 0.6667, 0.225], ["C", 0.8333, 0.0, 0.225], ["C", 0.6667, 0.1667, 0.225], ["C", 0.8333, 0.5, 0.225], ["C", 0.0, 0.8333, 0.225], ["C", 0.0, 0.3333, 0.225], ["H", 0.1667, 0.6667, 0.2475], ["H", 0.3333, 0.0, 0.2475], ["H", 0.1667, 0.1667, 0.2475], ["H", 0.3333, 0.5, 0.2475], ["H", 0.5, 0.8333, 0.2475], ["H", 0.5, 0.3333, 0.2475], ["H", 0.6667, 0.6667, 0.2475], ["H", 0.8333, 0.0, 0.2475], ["H", 0.6667, 0.1667, 0.2475], ["H", 0.8333, 0.5, 0.2475], ["H", 0.0, 0.8333, 0.2475], ["H", 0.0, 0.3333, 0.2475], ["O", 0.2992, 0.6646, 0.6107], ["Y", 0.1628, 0.7082, 0.8113], ["O", 0.8429, 0.1769, 0.6108], ["Y", 0.5316, 0.3871, 0.6396], ["O", 0.0801, 0.0952, 0.7397], ["Y", 0.4675, 0.7343, 0.6392], ["O", 0.195, 0.1818, 0.9035], ["O", 0.0039, 0.8172, 0.6622], ["O", 0.6785, 0.3333, 0.9664], ["O", 0.6664, 0.5174, 0.7949], ["O", 0.0079, 0.826, 0.7539], ["O", 0.8355, 0.1809, 0.6724], ["Y", 0.5613, 0.6203, 0.7042], ["O", 0.2581, 0.337, 0.8529], ["O", 0.3486, 0.1862, 0.6124], ["O", 0.5037, 0.0089, 0.9648], ["Y", 0.6763, 0.1272, 0.8781], ["Y", 0.8136, 0.7837, 0.6391], ["O", 0.7222, 0.209, 0.8056], ["O", 0.1294, 0.2105, 0.6615], ["O", 0.34, 0.6622, 0.965], ["Y", 0.0911, 0.8367, 0.7066], ["O", 0.7069, 0.6475, 0.7405], ["O", 0.9455, 0.539, 0.7995], ["O", 0.2477, 0.6382, 0.7773], ["Y", 0.424, 0.023, 0.6925], ["O", 0.8519, 0.0904, 0.8523], ["O", 0.4201, 0.3953, 0.7191], ["Y", 0.8585, 0.3458, 0.9381], ["O", 0.8777, 0.8608, 0.9167], ["O", 0.6471, 0.0864, 0.7159], ["O", 0.5544, 0.2226, 0.666], ["O", 0.6603, 0.331, 0.6112], ["Y", 0.1683, 0.0467, 0.6409], ["Y", 0.226, 0.0281, 0.7662], ["O", 0.835, 0.6539, 0.9656], ["O", 0.3149, 0.1618, 0.9651], ["O", 0.1643, 0.3368, 0.9649], ["Y", 0.0308, 0.3187, 0.6395], ["O", 0.2994, 0.9507, 0.7319], ["Ge", 0.7173, 0.0184, 0.6905], ["Y", 0.8047, 0.0016, 0.9339], ["O", 0.2741, 0.6444, 0.8396], ["O", 0.6695, 0.8215, 0.9637], ["O", 0.5918, 0.9304, 0.9049], ["O", 0.9992, 0.4901, 0.6109], ["Y", 0.845, 0.8949, 0.7496], ["O", 0.3303, 0.9998, 0.9157], ["Y", 0.4621, 0.745, 0.8683], ["Y", 0.3662, 0.8298, 0.9337], ["Y", 0.4899, 0.3993, 0.7626], ["O", 0.6443, 0.6021, 0.6631], ["O", 0.0409, 0.3471, 0.807], ["Y", 0.2803, 0.4647, 0.8167], ["O", 0.2434, 0.0647, 0.686], ["O", 0.8367, 0.088, 0.7677], ["O", 0.8986, 0.2106, 0.9069], ["Ge", 0.893, 0.3755, 0.8225], ["O", 0.0422, 0.4899, 0.6692], ["O", 0.991, 0.0111, 0.9652], ["O", 0.4989, 0.5233, 0.6105], ["O", 0.1785, 0.3358, 0.6091], ["Y", 0.6495, 0.1476, 0.7601], ["O", 0.5718, 0.9406, 0.6663], ["O", 0.2488, 0.7965, 0.6784], ["O", 0.4372, 0.7137, 0.7306], ["O", 0.5308, 0.9106, 0.7804], ["Y", 0.6553, 0.1466, 0.6356], ["O", 0.9837, 0.9842, 0.6118], ["Y", 0.2032, 0.2377, 0.7032], ["O", 0.3778, 0.5956, 0.6761], ["O", 0.0075, 0.5062, 0.9654], ["Y", 0.0838, 0.6765, 0.64], ["Y", 0.473, 0.0884, 0.8196], ["O", 0.3315, 0.6459, 0.9061], ["Y", 0.7419, 0.0082, 0.8139], ["O", 0.5042, 0.4793, 0.9091], ["Ge", 0.6372, 0.6548, 0.8064], ["Y", 0.495, 0.1838, 0.9396], ["Y", 0.3266, 0.4813, 0.9364], ["Y", 0.8868, 0.3737, 0.7045], ["O", 0.1704, 0.8585, 0.611], ["O", 0.4813, 0.6127, 0.7834], ["O", 0.7735, 0.8281, 0.7967], ["Y", 0.0475, 0.2108, 0.8752], ["O", 0.6656, 0.8294, 0.6119], ["O", 0.8258, 0.1672, 0.9657], ["O", 0.8472, 0.6558, 0.6105], ["O", 0.0803, 0.3666, 0.7213], ["O", 0.0083, 0.6061, 0.7193], ["Ge", 0.4286, 0.7353, 0.7668], ["Y", 0.2241, 0.6087, 0.7036], ["O", 0.1778, 0.8415, 0.9632], ["O", 0.7661, 0.8951, 0.7028], ["Y", 0.6964, 0.6544, 0.9355], ["O", 0.5064, 0.1977, 0.8573], ["O", 0.7614, 0.3636, 0.7424], ["Y", 0.8654, 0.5851, 0.7592], ["O", 0.4949, 0.9786, 0.611], ["O", 0.4675, 0.1846, 0.7746], ["O", 0.6708, 0.2756, 0.9097], ["O", 0.5049, 0.51, 0.9652], ["Y", 0.1256, 0.9848, 0.9334], ["O", 0.5508, 0.6383, 0.8385], ["Y", 0.4038, 0.3011, 0.8793], ["O", 0.2461, 0.9367, 0.8064], ["O", 0.2708, 0.3089, 0.7808], ["O", 0.55, 0.9548, 0.8428], ["Y", 0.0592, 0.2705, 0.7638]]}, "definitions": "The barrier for holes is the channel's valence edge less the insulator's, and that for electrons is the insulator's conduction edge less the channel's. By our own rule, the glass's valence edge passes over one filled level for every 20 anions, which in oxides usually puts it 0.2 to 0.7 eV under the highest, and with nitrogen can put it further. Its conduction edge passes over up to as many empty levels that are spread over fewer than ten atoms.", "notes_on_the_results": {"why_null": "Most of this design's stacks have no gap, so charge can cross their interfaces and pin the line-up. The mean barriers are left null, as are those of each stack with no gap."}, "run_times": ["r²SCAN and HSE06 on the channel's crystal (8 atoms): 8 s on 16 vCPUs (Intel Xeon).", "melt, quench and vibrations of the glass with PET-MAD, 6 runs (102 atoms): 1,871 to 2,414 s each on 4 vCPUs (AMD EPYC).", "r²SCAN relaxation of the glass in the DFT code, 6 runs (102 atoms): 98 to 624 s each on 16 vCPUs (AMD EPYC, Intel Xeon).", "levels of the glass in the DFT code, once with HSE06 and twice with dielectric-dependent PBE0, 6 runs (102 atoms): 243 to 531 s each on 16 vCPUs (AMD EPYC, Intel Xeon).", "melt and quench of the insulator on the channel with PET-MAD, 10 runs (277 atoms): 1,085 to 1,620 s each on 16 vCPUs (AMD EPYC, Intel Xeon).", "r²SCAN relaxation of the stack in the DFT code, 10 runs (373 atoms): 204 to 684 s each on 16 vCPUs (AMD EPYC, Intel Xeon)."]}